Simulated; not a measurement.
{"formula": "Tl3La2PuTe6", "space_group": "C2/m", "property": "altermagnetism and spin splitting", "method": {"name": "r²SCAN+rVV10", "program": "dft", "known_error": "Its classing of a given order agreed with a second analysis for all 137 antiferromagnets in our tests, so it is as sure as the calculated order and structure."}, "notes": ["The values leave out spin–orbit coupling.", "The remaining notes are on the crystal's structure and ground state.", "A partly filled 5f shell has several states in r²SCAN, and a calculation can end in one that is up to 0.1 eV per atom above the lowest, with another gap and another ranking of the magnetic orders.", "The moments on plutonium are the spins alone, without the orbital moment, which opposes the spin and is usually as large or larger. The real moments on plutonium, and their order, may be quite different, or they may vanish. With five 5f electrons plutonium's real moment is about 1 μB at most, and with six it is zero, so a larger spin here doesn't mean a larger real moment.", "With moments on an open 5f shell, the gap in r²SCAN+rVV10 was typically one to two thirds of HSE06's in our tests, both without spin–orbit coupling, which may narrow them.", "r²SCAN+rVV10 can choose the wrong magnetic order, or give one to a crystal that really has none."], "caution": "The crystal's structure or ground state is in some doubt; see the notes after the results.", "structure": {"cell": {"a": 7.946, "b": 13.83, "c": 8.455, "beta": 108.41}, "sites": [["Tl", "2a", 0, 0, 0], ["Tl", "4g", 0, 0.332, 0], ["La", "4h", 0, 0.1663, 0.5], ["Pu", "2d", 0, 0.5, 0.5], ["Te", "4i", 0.2485, 0, 0.725], ["Te", "8j", 0.2373, 0.3363, 0.7224]], "relaxed_in": "r²SCAN+rVV10", "starting_structure": "a calculated one from the Alexandria database"}, "values": {"is_altermagnet": false, "largest_spin_moment_within_a_sphere_μB": 4.99}, "ground_state": {"method": "r²SCAN+rVV10", "program": "dft", "energy_above_hull_meV_per_atom": 0, "magnetic_order": "antiferromagnetic"}, "notes_on_the_results": {"notes": ["In the calculated order, spins are parallel out to 7.95 Å, and opposed in all of the Pu–Pu pairs at 7.98 Å and in all at 8.46 Å. The real crystal's pattern can be another.", "It isn't an altermagnet, since a translation takes one spin's atoms to the other's, which makes the two spins' bands the same at every k-point. None of the orders that were searched is one.", "The remaining notes are on the crystal's structure and ground state.", "The ground state's band edges weren't searched for again with spin–orbit coupling, so its gap with that may be too wide."]}}